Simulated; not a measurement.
{"material": "amorphous SiO₂", "defect": "Ta in place of Si", "method": "These results are calculated by density functional theory, in the hybrid HSE06 unless a key names another functional. The film is modelled by 6 periodic cells, with no surface, which were chosen from 12 for a low energy, a wide gap and few dangling bonds. First the learned potential PET-MAD-S 1.6 quenched them from the melt at about 80 K/ps, with springs to keep hot anions from pairing. r²SCAN then aged each by keeping whichever of over 100 local disturbances lowered it, and r²SCAN+rVV10 relaxed it to zero stress. Plain r²SCAN then relaxed its atoms once more. Each site is a random Si atom of a cell. The film only relaxes about the defect, and isn't melted or annealed with it, so an impurity that was there during growth may be bonded otherwise. Our plane-wave PAW DFT code relaxed each charge at fixed volume and spin, first in r²SCAN (500 eV) from distorted starts and from the neighbouring charges' structures, and then in HSE06 (450 eV) from the best of those, at the k-point (¼, ¼, ¼), with Γ too for the band edges. Spin–orbit coupling and zero-point motion are left out. Charged cells have Kumagai and Oba's correction, and vertical levels that of Gake et al., both in our own code, with the film's dielectric constants from perturbation theory in r²SCAN, at Γ in one to three of its cells.", "known_error": "In our tests, mostly on vacancies, H and main-group guests in oxides and nitrides, a site's thermodynamic level in HSE06 moved by 0.05 eV in VASP at the same structures (root mean square), by 0.2 in a cell four times as large, and by 0.2 with 60% more starts, which moved a mean of six sites by 0.1. Most hardly moved, and a few by 1 eV or more. Those starts moved HSE06's vertical levels by 0.4 eV, and formation energies in both HSE06 and r²SCAN by 0.2, apart from two sites in Si₃N₄. Where we compared them, HSE06's gaps of such cells lay from about 1.5 eV under measured ones (SiO₂ and AlN) to about 1 over (Nb₂O₅), so whether a level near an edge is in a real film's gap isn't settled.", "check_against_measurements": "In HSE06, eleven vertical levels in amorphous oxides were 0.9 eV from measured absorption, photoemission and detrapping energies (root mean square), which misses our bar of 0.6, though an absorption also has the attraction that these leave out. The error in a change was 1.2 eV, against 2.1 for predicting none. HSE06's thermodynamic levels in two silicate glasses failed against redox potentials in melts: under 80% of pairs were in order, and changes were worse than predicting none. A melt compensates each charge and these cells don't, and the errors follow the defect's charge, by about 1 eV for each unit.", "warnings": ["Some of these results are doubtful; see the notes after them."], "definitions": "A level is the Fermi level at which two relaxed charges are equal in energy, whatever barrier lies between them. A vertical level keeps the atoms of its first charge, and has no attraction between electron and hole. Each method's edges are its own highest filled and lowest empty levels of the same cell with nothing added. They can be tail states, and they and the film's own traps can lie on the miscoordinated atoms that a fast quench leaves. U is the level at which a charge gains an electron less that at which it loses one. It is given only at sites where every carrier is on or beside the defect, and the spin on the Ta changes in both steps with no bond between anions made or broken, so its mean needn't be the difference of the mean levels. A carrier counts as spread if under about half of it lies in a sphere of 15 atoms' volume. So small a cell can't hold a shallow, hydrogen-like state. A state with no unpaired electron is spin-restricted. Each method has its own state of each charge, which is the lowest that it found, except that one with a spread carrier has to be 0.7 eV lower to count, and one with a carrier trapped elsewhere 0.5 eV. Charges that weren't tried can be lower, as the film itself can trap further carriers. A bond is any contact within 0.45 Å of the covalent radii's sum that no third atom bridges at over 80°. Formation energies have the Fermi level at the method's own valence edge, and exchange atoms with bcc Ta and Si. They leave out what the glass itself gained, where undoing the defect shows a gain. If the Ta held all the change, its formal valence would be the charge plus 4. An atom's spin or share is that in its Voronoi cell.", "charges_tried": ["+1", "0", "−1"], "site": "4 of 6", "place_angstrom": [7.89, 2.45, 3.93], "bonds_of_the_Si_that_was_there_in_r2scan": "O at 1.60, O at 1.61, O at 1.62, O at 1.63 Å", "the_host_cells_atoms_by_number_of_bonds_in_r2scan": {"O": {"2": 72}, "Si": {"4": 36}}, "structure_before_relaxing_made_from_the_r2scan_host": {"lattice_angstrom": [[11.41, 0.223, 0.147], [0.223, 12.046, -0.093], [0.147, -0.094, 12.041]], "positions_angstrom": {"O1": [6.45, 6.72, 9.76], "O2": [2.23, 5.91, 9.3], "O3": [4.02, 2.93, 5.45], "O4": [10.4, 8.56, 7.47], "O5": [5.74, 7.65, 3.22], "O6": [7.11, 5.96, 4.76], "O7": [0.32, 7.21, 5.34], "O8": [8.82, 6.35, 10.98], "O9": [1.37, 2.46, 5.57], "O10": [2.19, 7.84, 0.59], "O11": [10.82, 7.59, 9.81], "O12": [8.54, 3.82, 3.38], "O13": [9.56, 9.75, 0.67], "O14": [0.62, 6.13, 2.06], "O15": [2.11, 3.49, 10.1], "O16": [2.99, 0.72, 0.73], "O17": [9.32, 1.79, 11.4], "O18": [7.53, 3.39, 10.34], "O19": [2.1, 5.39, -0.1], "O20": [8.38, 8.29, 9.2], "O21": [4.98, 0.57, 4.84], "O22": [0.73, 9.84, 1.33], "O23": [10.17, 10.09, 9.67], "O24": [11.16, 5.97, 7.54], "O25": [3.62, 11.52, 2.97], "O26": [10.0, 3.88, 6.52], "O27": [7.49, 8.54, 4.92], "O28": [10.43, 8.42, 2.69], "O29": [8.2, 3.86, 0.78], "O30": [3.13, 5.92, 2.19], "O31": [2.86, -0.24, 10.22], "O32": [2.95, 11.1, 7.57], "O33": [11.42, 5.29, 10.76], "O34": [10.65, 7.32, 0.34], "O35": [8.27, 2.16, 5.46], "O36": [7.47, 8.48, 11.68], "O37": [3.11, 10.21, 0.08], "O38": [9.35, 5.94, 2.15], "O39": [6.85, 1.59, 12.06], "O40": [8.44, 2.44, 8.03], "O41": [0.8, 11.22, 8.96], "O42": [5.89, 10.27, 3.75], "O43": [2.76, 7.3, 4.4], "O44": [5.35, 11.64, 11.32], "O45": [9.19, 6.81, 5.99], "O46": [11.1, 11.71, 11.49], "O47": [2.26, 4.69, 4.49], "O48": [6.73, 4.58, 8.16], "O49": [2.59, 4.38, 7.09], "O50": [1.54, 11.88, 5.49], "O51": [7.61, 9.15, 2.22], "O52": [5.39, 0.44, 1.81], "O53": [3.8, 2.08, 2.99], "O54": [6.28, 2.6, 3.87], "O55": [11.81, 1.99, 10.95], "O56": [10.29, 11.2, 2.79], "O57": [11.46, 3.49, 8.66], "O58": [3.84, 10.42, 5.31], "O59": [6.74, 5.4, 2.25], "O60": [1.11, 9.35, 10.81], "O61": [11.14, 1.33, 4.03], "O62": [2.44, 7.03, 6.97], "O63": [10.72, 1.42, 1.46], "O64": [1.68, 9.3, 5.96], "O65": [4.7, 5.42, 4.09], "O66": [1.8, 1.4, 8.53], "O67": [9.22, 4.8, 8.84], "O68": [4.54, 5.96, 8.07], "O69": [8.6, 1.27, 3.06], "O70": [7.46, 11.13, 0.4], "O71": [6.77, 7.05, 7.12], "O72": [10.57, 1.37, 6.57], "Si73": [8.23, 4.77, 2.11], "Si74": [3.82, 0.72, 2.11], "Si75": [6.12, 0.23, 0.39], "Si76": [1.97, 6.35, 1.17], "Si77": [8.0, 2.65, 11.69], "Si78": [2.95, 5.78, 7.85], "Si79": [3.76, 11.54, 11.54], "Si80": [0.41, 1.15, 5.37], "Si81": [2.25, 11.88, 8.77], "Si82": [7.95, 3.77, 8.85], "Si83": [1.83, 7.72, 5.65], "Si84": [2.46, 10.69, 6.08], "Si85": [10.61, 7.2, 6.61], "Si86": [1.05, 2.46, 9.49], "Si87": [10.56, 6.99, 1.92], "Si88": [4.66, 11.19, 4.19], "Si89": [10.52, 4.55, 7.9], "Si90": [2.54, 3.59, 5.66], "Si91": [7.95, 9.63, 0.71], "Si92": [9.93, 8.66, 9.0], "Si93": [10.43, 6.55, 10.97], "Si94": [10.15, 0.79, 2.86], "Si95": [11.5, 10.68, 10.33], "Si96": [10.6, 9.87, 1.92], "Si97": [6.05, 6.09, 3.54], "Si98": [10.74, 1.23, 11.89], "Si99": [1.75, 9.32, 0.18], "Si100": [3.17, 5.84, 3.8], "Si101": [6.7, 8.92, 3.54], "Si102": [7.73, 7.46, 10.43], "Si103": [1.66, 4.98, 10.49], "Si104": [4.8, 2.09, 4.31], "Si105": [9.32, 2.41, 6.65], "Si106": [7.63, 7.13, 5.74], "Si107": [6.13, 6.09, 8.27], "Ta108": [7.89, 2.45, 3.93]}}, "gap_in_hse06_ev": 7.47, "gap_in_r2scan_ev": 6.37, "levels": [{"charges": "+1/0", "above_valence_edge_in_hse06_ev": 4.64, "below_conduction_edge_in_hse06_ev": 2.83, "above_valence_edge_in_r2scan_ev": 3.8}, {"charges": "0/−1", "above_valence_edge_in_hse06_ev": 6.16, "below_conduction_edge_in_hse06_ev": 1.31, "above_valence_edge_in_r2scan_ev": 5.27}], "vertical_levels": [{"from_charge": "+1", "to_charge": "0", "above_valence_edge_in_hse06_ev": 6.16, "below_conduction_edge_in_hse06_ev": 1.32}, {"from_charge": "0", "to_charge": "+1", "above_valence_edge_in_hse06_ev": 3.14, "below_conduction_edge_in_hse06_ev": 4.34}, {"from_charge": "0", "to_charge": "−1", "above_valence_edge_in_hse06_ev": 8.01, "below_conduction_edge_in_hse06_ev": -0.53, "notes_on_hse06": ["Here it lies within the conduction band."]}, {"from_charge": "−1", "to_charge": "0", "above_valence_edge_in_hse06_ev": 3.76, "below_conduction_edge_in_hse06_ev": 3.72}], "u_by_charge_in_hse06_ev": {"0": 1.52}, "states_in_hse06": [{"charge": "+1", "unpaired_electrons": 0, "lowest_of_the_charges_tried_at_fermi_levels": "below 4.64 eV", "formation_energy_in_r2scan_ev": -1.72, "correction_included_in_hse06_ev": 0.56, "bonds_of_the_added_Ta": "O at 1.82, O at 1.82, O at 1.85, O at 1.85 Å", "unpaired_electrons_tried_in_either_method": [0], "starts": {"HSE06": 1, "r²SCAN": 7}, "largest_force_ev_per_angstrom": 0.041, "relaxed_positions_of_atoms_that_moved_over_0.15_angstrom": {"O3": [3.83, 2.92, 5.47], "O4": [10.2, 8.47, 7.43], "O5": [5.67, 7.74, 3.41], "O6": [6.99, 5.94, 4.86], "O9": [1.22, 2.56, 5.63], "O12": [8.54, 4.02, 3.44], "O17": [9.6, 2.15, 11.53], "O20": [8.33, 8.39, 9.35], "O23": [10.21, 10.16, 9.49], "O25": [3.79, 11.4, 2.8], "O29": [8.02, 3.83, 0.94], "O31": [3.02, -0.27, 10.11], "O35": [8.27, 2.01, 5.63], "O36": [7.47, 8.4, 11.83], "O39": [7.18, 1.38, 12.01], "O40": [8.42, 2.36, 8.17], "O42": [6.04, 10.35, 3.86], "O45": [9.19, 6.64, 5.93], "O46": [10.97, 11.78, 11.34], "O51": [7.69, 9.0, 2.38], "O52": [5.39, 0.76, 1.74], "O53": [3.53, 1.98, 3.01], "O54": [5.97, 2.66, 3.87], "O55": [12.04, 1.93, 10.95], "O56": [10.45, 11.17, 2.87], "O58": [3.79, 10.36, 5.18], "O59": [6.7, 5.56, 2.33], "O63": [10.97, 1.31, 1.45], "O66": [1.95, 1.44, 8.49], "O69": [8.74, 1.21, 2.87], "O70": [7.3, 11.0, 0.71], "O71": [6.88, 6.99, 7.25], "Si73": [8.17, 4.93, 2.1], "Si90": [2.4, 3.68, 5.68], "Si91": [7.93, 9.55, 0.88], "Si94": [10.34, 0.72, 2.82], "Si97": [5.96, 6.17, 3.64], "Si98": [10.89, 1.27, 11.87], "Si101": [6.74, 8.92, 3.69], "Si104": [4.5, 2.06, 4.31], "Si105": [9.34, 2.3, 6.83]}}, {"charge": "0", "unpaired_electrons": 1, "carriers": "on or beside the defect", "lowest_of_the_charges_tried_at_fermi_levels": "above 4.64 eV and below 6.16 eV", "formation_energy_in_r2scan_ev": 2.08, "bonds_of_the_added_Ta": "O at 1.88, O at 1.89, O at 1.91, O at 1.91 Å", "atoms_with_most_spin": [{"atom": "Ta108", "spin": 0.72}], "unpaired_electrons_tried_in_either_method": [1], "starts": {"HSE06": 1, "r²SCAN": 10}, "largest_force_ev_per_angstrom": 0.028, "relaxed_positions_of_atoms_that_moved_over_0.15_angstrom": {"O3": [3.78, 2.9, 5.55], "O4": [10.15, 8.41, 7.38], "O5": [5.63, 7.75, 3.4], "O6": [6.97, 5.94, 4.79], "O9": [1.19, 2.59, 5.67], "O10": [2.11, 7.79, 0.43], "O12": [8.49, 4.02, 3.26], "O14": [0.54, 6.05, 1.89], "O17": [9.58, 2.11, 11.64], "O20": [8.32, 8.38, 9.32], "O23": [10.21, 10.12, 9.43], "O24": [11.07, 5.82, 7.43], "O25": [3.77, 11.44, 2.92], "O26": [9.87, 3.64, 6.5], "O29": [7.9, 3.96, 0.74], "O34": [10.65, 7.43, 0.22], "O35": [8.26, 1.6, 5.6], "O36": [7.48, 8.35, 11.8], "O38": [9.24, 6.07, 1.93], "O39": [7.13, 1.38, 12.02], "O40": [8.4, 2.26, 8.09], "O42": [6.06, 10.37, 3.85], "O45": [9.2, 6.63, 5.79], "O46": [10.93, 11.76, 11.29], "O49": [2.51, 4.52, 7.1], "O50": [1.74, 11.99, 5.54], "O51": [7.65, 8.99, 2.35], "O52": [5.39, 0.71, 1.79], "O53": [3.61, 2.04, 3.07], "O54": [5.98, 2.87, 4.11], "O55": [11.98, 1.92, 10.88], "O56": [10.49, 11.16, 2.86], "O59": [6.63, 5.61, 2.24], "O61": [11.33, 1.3, 4.05], "O63": [11.13, 1.23, 1.4], "O66": [1.94, 1.42, 8.46], "O67": [9.18, 4.65, 8.79], "O69": [8.94, 1.31, 2.83], "O70": [7.25, 10.96, 0.64], "O71": [6.93, 6.93, 7.21], "O72": [10.63, 1.2, 6.62], "Si73": [8.09, 4.93, 2.01], "Si85": [10.54, 7.08, 6.54], "Si89": [10.45, 4.39, 7.83], "Si90": [2.38, 3.68, 5.71], "Si91": [7.91, 9.52, 0.85], "Si94": [10.45, 0.73, 2.81], "Si95": [11.48, 10.74, 10.18], "Si98": [10.9, 1.24, 11.87], "Si104": [4.58, 2.14, 4.4], "Si105": [9.29, 2.12, 6.72]}}, {"charge": "−1", "unpaired_electrons": 0, "carriers": "on or beside the defect", "lowest_of_the_charges_tried_at_fermi_levels": "above 6.16 eV", "formation_energy_in_r2scan_ev": 7.35, "correction_included_in_hse06_ev": 0.27, "bonds_of_the_added_Ta": "O at 1.87, O at 1.91, O at 1.93, O at 1.96 Å", "other_minima": [{"uncorrected_energy_over_this_in_hse06_ev": 0.08, "unpaired_electrons": 0}], "unpaired_electrons_tried_in_either_method": [0, 2], "starts": {"HSE06": 2, "r²SCAN": 13}, "largest_force_ev_per_angstrom": 0.01, "relaxed_positions_of_atoms_that_moved_over_0.15_angstrom": {"O3": [3.82, 2.93, 5.56], "O4": [10.24, 8.44, 7.4], "O9": [1.24, 2.59, 5.66], "O10": [2.15, 7.76, 0.39], "O12": [8.46, 3.84, 3.22], "O14": [0.56, 6.06, 1.92], "O17": [9.53, 2.02, 11.63], "O18": [7.59, 3.15, 10.21], "O21": [4.85, 0.58, 4.92], "O23": [10.24, 10.11, 9.46], "O29": [7.96, 4.01, 0.63], "O35": [8.06, 1.06, 5.59], "O38": [9.27, 5.99, 2.01], "O39": [7.03, 1.48, 12.02], "O40": [8.23, 2.44, 7.73], "O45": [9.19, 6.68, 5.88], "O46": [10.98, 11.73, 11.31], "O49": [2.53, 4.53, 7.11], "O50": [1.65, 11.99, 5.62], "O52": [5.42, 0.63, 1.82], "O53": [3.68, 2.05, 3.08], "O54": [6.05, 2.78, 4.19], "O55": [11.95, 1.91, 10.87], "O56": [10.58, 11.12, 2.88], "O61": [11.5, 1.28, 3.94], "O62": [2.41, 7.17, 7.06], "O63": [11.14, 1.22, 1.38], "O66": [1.96, 1.42, 8.48], "O67": [9.19, 4.66, 8.77], "O69": [9.0, 1.22, 2.88], "O70": [7.37, 11.05, 0.56], "O72": [10.49, 1.33, 6.39], "Si82": [7.9, 3.67, 8.72], "Si89": [10.47, 4.39, 7.81], "Si90": [2.41, 3.69, 5.72], "Si94": [10.51, 0.7, 2.81], "Si104": [4.62, 2.12, 4.44], "Si105": [9.1, 2.29, 6.29], "Ta108": [7.89, 2.19, 4.11]}}], "notes_on_the_results": {"warnings": ["HSE06 often shares a hole between two O in silica, as at five of our six sites of Al there, where spin resonance finds it on one."]}}